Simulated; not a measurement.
{"film": "amorphous In–Zn oxide (In:Zn = 1:1)", "defect": "an added water molecule", "series": "Water molecules in amorphous In–Zn oxide (In:Zn = 1:1), from site to site", "method": "Plane-wave PAW DFT in our DFT code, at the one k-point (¼, ¼, ¼) and at the film's own fixed lattice. r²SCAN found the structures, with the middle of a smooth cutoff at 330 eV in the searches and then at 540 eV. HSE06, DD-PBE0 and HISS are single points at those structures, at 510 eV. DD-PBE0 has 1/ε∞ = 0.248 of exact exchange, by the film's calculated ε∞, and HISS is a double range-separated hybrid. An even number of electrons was relaxed without spin, and then tested for a lower magnetic state in r²SCAN, but not in the hybrids. \"HSE06, relaxed\" is no single point, but has each structure converged again in HSE06. At each charge DFT relaxed starting structures about the site. Where a first round of those gave a form of the wanted sort, with an even number of electrons, a learned potential proposed more. The lowest form of that sort was taken, which needn't be the lowest in the cell. Where hops were searched, it then settled, step by step, into any lower minimum that it reaches with its charge kept, either over less than 0.2 eV or, if that minimum is no hop away, by a way no higher than its lowest hop. The film wasn't annealed about it. Only the neutral molecule was searched, whole or split into two hydroxyls. For those, each H in turn was also tried on every O within 6 Å of the chosen one, so they needn't be neighbours. The first starts lay within about 3.5 Å of the chosen O, and were followed wherever they relaxed to. No dispersion correction was added, which would lower a molecule's energy in the film. Its turning and rattling are treated as harmonic vibrations, which is crude in a wide void. A formation energy counts from the free molecule at rest. The edges are from a 2×2×2 mesh through Γ. Electrons that spread over more than a quarter of the atoms are the band's, and give no value. Atoms' charges and spins, lengths and harmonic wavenumbers are r²SCAN's, the last with all but the defect's own atoms held. A free energy adds the ideal gases, those atoms' modes and an O₂'s spin states, less the chosen O's three modes for each O of the film that those atoms include or replace, and no other change in the film's vibrations or edges. To see whether the glass itself had relaxed, each of r²SCAN's forms was undone and relaxed, which can miss a gain. A form one hop away wasn't, and may include one. It's the end of a hop that was recorded, and others may end lower. In, Ga and Zn count as bonded to O, F or N within 2.65, 2.35 and 2.5 Å, and to Cl within 0.35 more. Two anions are bonded within 2.1 Å, or 2.3 with Cl. A metal's count of O leaves out an added O₂. Its bond to O is broken or made if it passes that length by 0.15 Å on both sides. Coordinates are in Å from the middle of the defect's anions, or from the O that has most of a lone hole, as are a form's distances to the chosen site and to other forms. The film's change leaves out any atom that is added or taken out, with its bonds.", "film's_making": "The film is modelled by 7 cubic, periodic and stoichiometric cells of 162 atoms, with no surface and no hydrogen of their own. A learned potential cooled each from a melt, at 10 K/ps from 1,900 to 700 K, at no pressure. 5 more of this film's cells were dropped for beginning to crystallise. r²SCAN relaxed the cells to zero pressure, though a cube keeps a shear stress of about 1 GPa, and aged them: it put a vacancy (neutral, and +2) or a proton at each O, or a hydride beside each metal atom, relaxed, undid that and relaxed again, and kept any form that was over 0.04 eV lower with no O–O or metal–metal bond. A wider search can still find lower ones. A sputtered or ALD film isn't made so, and its structure may differ.", "known_errors": "At 30 sites of ten such defects in three compositions, r²SCAN's search was repeated with up to twice the starts and other random shakes. Of their 55 forms, 51 kept their energy within 0.05 eV. The other four differed by 0.3 to 0.5 eV (20 to 35% of r²SCAN's mean gap), two each way, so a search can miss a lower form. In cells four times as large, relaxed again in r²SCAN at the lower cutoff and with no new search, 55 formation energies moved by 0.13 eV, and 39 levels by 0.12 (root mean squares; both about 9% of that gap). Those of charged added O, of two holes and of two trapped electrons moved by up to 0.5. At the same structures, 16 r²SCAN levels differed in VASP by 0.04 eV, and 47 formation energies by 0.08 (root mean squares; 3 and 6% of that gap).", "lab_check": "No energy or level of this defect in an amorphous film was compared with a measurement, so those and their trends with composition are unchecked. In crystals, the enthalpies of making Zn(OH)₂, GaOOH and In(OH)₃ from their metals' oxides and water vapour were compared with measured ones, at 298 K and with r²SCAN's harmonic modes. HSE06's were 20% off (0.14 eV for each H₂O; a root mean square), within our bar of 0.2 eV, DD-PBE0's 19%, HISS's 18% and r²SCAN's 6%. HSE06's changes between metals were off by 97% of the measured changes (0.2 eV), which misses our bar of 50%, mostly as it binds GaOOH's water too weakly. The other hybrids' were about as far off, and r²SCAN's by 25%.", "cell": {"atoms": "In36 Zn36 O90", "side_Å": 12.81, "film's_density_g/cm³": 6.32}, "site": "cell 7, site 111, an O that was chosen beside its cell's widest void", "cell's_gap_eV": {"r²SCAN": 0.79, "HSE06": 1.88, "DD-PBE0": 2.55, "HISS": 2.76, "HSE06, relaxed": 1.96}, "charges": [{"charge": "0", "starting_structures": "172", "it_is": "two hydroxyls", "its_anions": [{"atom": "O", "its_metals_(and_how_many_O_each_has)": "Zn at 1.99 Å (5 O), Zn at 2.10 Å (5 O), In at 2.30 Å (5 O)", "Bader_charge_e": -1.26}, {"atom": "O", "its_metals_(and_how_many_O_each_has)": "In at 2.15 Å (6 O), In at 2.23 Å (6 O)", "Bader_charge_e": -1.27}], "hydrogen": [{"nearest_O_Å": 0.97, "next_O_Å": 2.08, "between_those_O_Å": 3.04, "nearest_O's_metals": "In at 2.15 Å (6 O), In at 2.23 Å (6 O)", "other_H_Å": 5.513, "Bader_charge_e": 0.58}, {"nearest_O_Å": 0.97, "next_O_Å": 2.15, "between_those_O_Å": 2.74, "nearest_O's_metals": "Zn at 1.99 Å (5 O), Zn at 2.10 Å (5 O), In at 2.30 Å (5 O)", "other_H_Å": 5.513, "Bader_charge_e": 0.57}], "from_the_chosen_site_Å": 3.49, "film's_change": {"furthest_move": "In by 0.61 Å", "move_over_0.5_Å": "1 In and 1 O", "bonds_broken": "2 In–O", "bonds_made": "1 In–O and 1 Zn–O"}, "atoms_within_3.5_Å_xyz": "O -0.88 0.21 -0.27; In 0.31 -0.38 1.50; O 1.77 0.76 0.10; H 0.95 -1.06 -1.57; In 0.19 1.55 -1.43; Zn -1.28 -1.85 -1.00; O -0.61 -2.40 0.85; O 0.38 -1.66 -2.08; O -0.38 1.66 2.08; In -2.96 0.53 0.12; O 2.52 -1.36 1.71; O -2.81 -0.73 1.80; O 0.52 3.42 -0.22; H -0.26 1.71 3.04", "its_own_atoms'_wavenumbers_cm⁻¹": [3656, 3634, 1017, 857, 765, 548, 462, 446, 320, 316, 262, 192], "formation_energy_eV": {"r²SCAN": -1.36, "HSE06": -1.03, "DD-PBE0": -1.05, "HISS": -1.24, "HSE06, relaxed": -1.04}, "to_add_for_a_free_energy_eV": {"against": "0.01 bar of H₂O", "100 °C": 0.85}, "lowest_form_of_the_other_sort": {"it_is": "a whole molecule", "its_anions": [{"atom": "O", "its_metals_(and_how_many_O_each_has)": "In at 2.25 Å (6 O)", "Bader_charge_e": -1.27}], "hydrogen": [{"nearest_O_Å": 0.989, "next_O_Å": 1.83, "between_those_O_Å": 2.73, "nearest_O's_metals": "In at 2.25 Å (6 O)", "other_H_Å": 1.539, "Bader_charge_e": 0.62}, {"nearest_O_Å": 1.014, "next_O_Å": 1.61, "between_those_O_Å": 2.61, "nearest_O's_metals": "In at 2.25 Å (6 O)", "other_H_Å": 1.539, "Bader_charge_e": 0.62}], "from_the_chosen_site_Å": 2.77, "film's_change": {"furthest_move": "Zn by 0.37 Å"}, "atoms_within_3.5_Å_xyz": "O 0.00 0.00 0.00; H 0.62 0.08 0.77; H -0.89 -0.07 0.48; In -0.45 1.84 -1.22; O -2.18 0.11 1.43; O 0.90 0.15 2.57; In 0.98 -2.39 -0.99; O 0.48 -2.63 1.03; O 2.83 0.45 0.25; O -2.27 0.77 -1.66; O -0.31 -1.51 -2.48; O 0.98 2.82 0.12; Zn 2.16 1.83 1.39; Zn -1.00 0.60 3.02; Zn 1.42 -1.69 2.45; O 1.15 1.84 -2.55; In 2.75 0.84 -1.77; O -2.26 -2.59 -0.59", "its_own_atoms'_wavenumbers_cm⁻¹": [3296, 2801, 1633, 1061, 935, 573, 359, 263, 212], "formation_energy_eV": {"r²SCAN": -0.86, "HSE06": -0.57, "DD-PBE0": -0.59, "HISS": -0.76, "HSE06, relaxed": -0.58}, "to_add_for_a_free_energy_eV": {"against": "0.01 bar of H₂O", "100 °C": 0.84}}}], "two_hydroxyls_over_the_whole_molecule_eV": {"r²SCAN": -0.49, "HSE06": -0.46, "DD-PBE0": -0.46, "HISS": -0.48, "HSE06, relaxed": -0.46}, "note_on_the_runs": "A run of rough relaxations has up to four, with the time of all and the steps of the longest.", "run_times": ["rough r²SCAN relaxations of a search, in our DFT code, 46 runs (162 to 165 atoms): 87 to 2,146 s each on 4 vCPUs (AMD EPYC, Intel Xeon).", "relaxations with a learned potential, and not DFT (165 atoms): 7 s on one shared H100.", "r²SCAN relaxation and single point, in our DFT code, 2 runs (165 atoms): 246 to 321 s each on 8 vCPUs (Intel Xeon).", "single points in HSE06, DD-PBE0, HISS, with the search for lower states, in our DFT code, 2 runs (165 atoms): 38 to 40 s each on one H100.", "HSE06 relaxation and single point, in our DFT code, 2 runs (165 atoms): 26 to 28 s each on one H100.", "r²SCAN force constants by finite differences, in our DFT code, 3 runs (162 to 165 atoms): 183 to 2,330 s each on 8 vCPUs (AMD EPYC, Intel Xeon).", "the molecule H₂O in each method, with its modes, in our DFT code (3 atoms): 346 s on 8 vCPUs (Intel Xeon).", "rough r²SCAN relaxations of a search, in our DFT code (162 atoms): 11 s on one H200.", "r²SCAN relaxation and single point, in our DFT code (162 atoms): 11 s on one H200.", "single points in HSE06, DD-PBE0, HISS, with the search for lower states, in our DFT code (162 atoms): 60 s on one H200.", "HSE06 relaxation and single point, in our DFT code (162 atoms): 21 s on one H200.", "single points in r²SCAN, HSE06, DD-PBE0, HISS, with the search for lower states, in our DFT code (162 atoms): 129 s on one H200.", "single points in HSE06, with the search for lower states, in our DFT code (162 atoms): 36 s on one H200."]}